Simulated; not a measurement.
{"formula": "Hf3Cu4Ge2", "space_group": "P-62m", "property": "electron–phonon coupling and superconductivity", "method": {"name": "Harmonic phonons and their coupling to the electrons by linear response in r²SCAN, without spin–orbit coupling, and then the isotropic Eliashberg equations, with an assumed μ* of 0.13, the conventional value (arXiv:cond-mat/9604124), which we take at the phonons' root mean square energy", "program": "dft", "known_error": "In our tests on 39 superconductors it gave 0.3 to 5.5 times the measured transition temperature, and typically 1.3 times, on 20 its λ was typically 1.5 times the value inferred from experiment, and a few metals that hardly superconduct, or don't, got transitions of up to 12 K."}, "notes": ["The mesh of phonons stands for a supercell 12 Å wide. The electrons' smearing of 0.4 eV, with which the phonons were calculated, can hide a weak charge-density wave. For the sums over the Fermi surface, the phonons and their coupling were interpolated onto a much denser mesh.", "The anisotropic transition temperature is from equations that let the gap vary over the Fermi surface, and follow the density of states away from the Fermi level.", "A transition temperature of zero means that none was found down to 0.1 K."], "caution": "Some of these results are doubtful; see the notes after them.", "structure": {"cell": {"a": 6.338, "c": 3.981}, "sites": [["Hf", "3f", 0.4102, 0, 0], ["Cu", "1a", 0, 0, 0], ["Cu", "3g", 0.7607, 0, 0.5], ["Ge", "2d", "1/3", "2/3", 0.5]], "relaxed_in": "r²SCAN", "starting_structure": "a calculated one from the Materials Project"}, "values": {"electron_phonon_coupling_lambda": 0.34, "lambda_by_the_element_that_moves": {"Hf": 0.15, "Cu": 0.14, "Ge": 0.05}, "three_lowest_branches_share_of_lambda_percent": 19, "most_strongly_coupled_share_of_the_zone_that_gives_half_of_lambda_percent": 19, "superconducting_temperature_K": 0.0, "superconducting_temperature_at_other_mu_star_K": {"0.10": 0.2, "0.16": 0}, "superconducting_temperature_anisotropic_K": 0.1, "sommerfeld_coefficient_with_phonon_enhancement_mJ_per_K2_per_mol_of_formula_units": 11, "states_of_both_spins_at_fermi_level_per_eV_per_atom": 0.37, "plasma_energy_eV": 2.4, "root_mean_square_fermi_speed_1e6_m_per_s": 0.31, "coupling_weighted_logarithmic_mean_phonon_energy_meV": 14, "coupling_weighted_root_mean_square_phonon_energy_meV": 17, "lambda_times_mean_square_phonon_energy_meV2": 100, "phonon_energy_below_which_half_of_lambda_lies_meV": 16, "highest_phonon_energy_meV": 33}, "ground_state": {"method": "r²SCAN", "program": "dft", "energy_above_hull_meV_per_atom": 0, "magnetic_order": "none"}, "notes_on_the_results": {"notes": ["The density of states is averaged over much less than 0.1 eV, and a mean over that range differs from it.", "With an eighth of the points on the mesh for the Fermi surface, λ comes out within 1%. The density of states on the mesh for the Fermi surface is 9% above the converged one, so λ is probably about as much too high. The figure that is given for the states at the Fermi level is the converged one, and not the mesh's. There were 2 runs, in which the phonons' mesh, the k-points and the Fermi surface's mesh stood for supercells of the following widths. At 12, 36 and 96 Å, the Fermi surface wasn't well resolved, and λ was 0.34. The run at 12, 36 and 143 Å gave this result. The phonons' own mesh wasn't refined. At q = (0, 0, 0.5) and q = (0.5, 0, 0.5) in the reciprocal axes of the cell that is given, where a distortion would double the primitive cell, the phonons are merely interpolated, so an instability there could be missed."]}, "run_times": {"this_property": ["r²SCAN single point, 2 runs (9 atoms): 8 s (96 k-points) and 37 s (832 k-points) on 4 vCPUs (AMD EPYC).", "r²SCAN relaxation (9 atoms, 360 k-points, 3 steps): 21 s on 4 vCPUs (AMD EPYC).", "r²SCAN DFPT electron–phonon coupling with its ground state, Boltzmann resistivity and Eliashberg equations, 2 runs (9 atoms, 324 k-points, 12-point q-mesh): 9.6 min (6,144-point fine k- and q-mesh) and 12 min (20,736-point fine k- and q-mesh) on 60 vCPUs (Intel Xeon).", "Together these used 21 vCPU-hours."]}}